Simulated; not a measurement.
{"formula": "Fe3Pt4Ag", "space_group": "P4/mmm", "property": "optical response and colour of a metal", "method": {"name": "r²SCAN", "program": "dft", "known_error": "In our tests on 21 metals, its reflectance near 633 nm missed the measured one by 4 percentage points in the median, but by 19 to 28 in copper, TiN and AuAl₂, and in an earlier test by 38 in VN."}, "notes": ["The spectrum is that of independent particles, without local fields or spin–orbit coupling. The free electrons' damping isn't calculated, but taken as 0.1 eV. The transitions between bands are smeared by 0.1 eV, and their lifetimes, which would smooth peaks and dips, are left out.", "A reflectance is a flat surface's at normal incidence, and the colour is that of its mirror reflection in daylight. They and ε are means over polarisations. The film is free-standing and has that mean ε, and the sunlight is AM1.5G. The sphere is far smaller than the wavelength, and a value for a range is a mean over photon energy.", "These are the figures of the magnetic order that is given, and can change much with that order. The plasma energy and colour can be far off if the moments are false.", "The lowest plasmon is taken as the first energy at which ε₁ rises through zero with an ε₂ under 2, or under 5 if that zero is sharp. The strongest peak of energy loss can lie far higher. Over 8 eV ε₁ often grazes zero, so the plasmon can be many eV wide, and another zero could have counted. Its energy hasn't been tested against measurement.", "The remaining notes are on the crystal's structure and ground state.", "r²SCAN puts the magnetic metals Cr, Fe and Co too low in energy beside many of their compounds, so one that has been made can seem unstable, most of all where that element is among its competing phases.", "r²SCAN can give a metal moments that are too large, or that the real one lacks, and can choose the wrong order."], "structure": {"cell": {"a": 2.761, "c": 15.198}, "sites": [["Fe", "1a", 0, 0, 0], ["Fe", "2g", 0, 0, 0.2423], ["Pt", "2h", 0.5, 0.5, 0.1206], ["Pt", "2h", 0.5, 0.5, 0.3587], ["Ag", "1b", 0, 0, 0.5]], "relaxed_in": "r²SCAN", "starting_structure": "a calculated one, made by putting other elements into a structure from the Materials Project or the Crystallography Open Database and relaxing it with the learned potential PET-OMat"}, "values": {"unscreened_plasma_energy_of_free_electrons_eV": 6.44, "least_unscreened_plasma_energy_over_polarisations_eV": 5.14, "polarisation_of_plasmon_and_onset": "across c", "lowest_plasmon_eV": 22.95, "interband_onset_eV": null, "reflectance_percent": {"450 nm": 59, "550 nm": 61, "633 nm": 59, "650 nm": 59}, "permittivity_at_633_nm": {"ε1": -1.3, "ε2": 26}, "interband_ε2": {"0.5 eV": 45, "0.75 eV": 28, "1 eV": 26, "1.25 eV": 24, "1.5 eV": 27, "2 eV": 26, "3 eV": 15, "5 eV": 6.2}, "plasmonic_quality_−ε1/ε2_at_633_nm": 0.05, "colour_CIELAB": {"L*": 82, "a*": -1, "b*": 1, "C*": 1}, "sunlight_absorbed_by_an_opaque_piece_percent": 35, "daylight_through_a_10_nm_film_percent": 17, "width_of_hyperbolic_range_eV": 0.0, "absorption_of_a_small_sphere_in_water_um2_per_um3": {"400 to 700 nm": 13, "700 to 1350 nm": 5.0}, "mean_interband_ε2_from_800_to_2500_nm": 28}, "ground_state": {"method": "r²SCAN", "program": "dft", "energy_above_hull_meV_per_atom": 13, "magnetic_order": "ferromagnetic"}, "notes_on_the_results": {"notes": ["The free electrons' plasma energy is 6.44 eV (7.0 across c and 5.1 along c). The plasmon is given for light polarised across c, where the crystal conducts best. That polarisation's ε₁ first rises through zero at 1.91 eV, but with an ε₂ of 28 that is too damped to count as a plasmon. The lowest zero that is sharp, or has little loss, is the plasmon at 22.95 eV.", "For light polarised across c, the ε₂ of the transitions between bands is already over 1 at 0.3 eV, the lowest energy that is looked at, so no onset is given. A clear window, in which it stays under 1 just above the plasmon, is looked for only where the plasmon lies under 5 eV.", "The absorption of a small sphere of it in water has no strong, clear peak between 0.5 and 5 eV, but rises to 84 μm² per μm³ by 5 eV. The sphere's plasmon needs ε₁ near −3.5 and a small ε₂.", "From 7.51 eV to 8 eV, the highest that is looked at, ε₁ is negative for one polarisation and positive for another. But to count as hyperbolic it has to be larger in size than ε₂ in both, and no such range is 0.05 eV wide. Within that stretch it comes nearest at 7.99 eV, where ε is −0.23 + 3.6i across c and 0.35 + 3.8i along c."]}, "run_times": {"this_property": ["r²SCAN single point with independent-particle optics (8 atoms, 784 k-points, 151 bands, k·p interpolation between the k-points, spin-polarised): 5.9 min on 4 vCPUs (AMD EPYC)."]}}